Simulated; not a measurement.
{"formula": "BiSe2", "space_group": "C2/m", "property": "point defect", "of": {"defect": "Cl on Se's site", "site": ["Se", "4i", 0.351, 0, 0.3911]}, "method": {"name": "r²SCAN+rVV10 supercell at one k-point, searched from several starting structures in PBEsol, corrected for its size, and set against HSE06's band edges", "program": "VASP 6.6.1, with our DFT code for the band edges and the permittivity, and pydefect 0.10.1 for the correction"}, "notes": ["Charges from +1 to −1 were calculated, in a supercell of 48 atoms whose images lie 11.5 Å apart. There, at one mean-value k-point, away from Γ, VASP relaxed eleven defect structures with PBEsol, and then, with r²SCAN+rVV10, the best at each charge that the defect held. A relaxation stops, often at its first step in the second functional, once it is predicted to gain under 4 meV more in the first or 8 meV in the second, and that gain is counted. One that runs out of steps may have up to 50 meV left. The size correction (after Kumagai and Oba) uses a static permittivity of 13 to 93 by axis. Of two sites it is on the one that is lowest at a charge of +1, by 0.75 eV in PBEsol. Its other charges were started only there, and on another site its levels may differ.", "Only the nearest neighbours are listed, so longer bonds may be left out.", "The remaining notes are on the crystal's structure and ground state.", "The ground state's two gaps alone don't show whether spin–orbit coupling has inverted the bands.", "Without spin–orbit coupling, the gap in r²SCAN+rVV10 of a compound of Pb, Bi or Po can be far wider than the real one, as it is in PbTe and Bi₂Te₃.", "With spin–orbit coupling a gap in r²SCAN+rVV10 is usually too narrow, unless the bands are inverted, so it needn't be nearer the real one than the gap without."], "caution": "Some of these results are doubtful; see the notes after them.", "structure": {"cell": {"a": 11.213, "b": 4.103, "c": 8.035, "beta": 107.4}, "sites": [["Bi", "4i", 0.1013, 0, 0.3275], ["Se", "4i", 0.351, 0, 0.3911], ["Se", "4i", 0.3903, 0, 0.9299]], "relaxed_in": "r²SCAN+rVV10", "starting_structure": "a calculated one from the Alexandria database"}, "values": {"host_band_gap_eV": 1.03, "stable_charges": [1, 0], "transition_levels": [{"charges": "+1/0", "above_valence_band_eV": 1.03, "below_conduction_band_eV": 0.0, "kind": "shallow donor"}], "formation_energy_with_fermi_level_at_valence_band_top_eV": {"+1": -0.17, "0": 0.86}, "formation_energy_with_fermi_level_in_mid_gap_eV": 0.35, "growth_for_these_energies": {"favours_the_defect": "most", "chemical_potentials_from_elements_at_0_K_eV": {"Cl": -1.36, "Se": 0.0}, "in_equilibrium_with": ["the phases into which the crystal would decompose, in its place", "elemental Se", "solid Bi₂Se₃ from the Materials Project", "solid BiSeCl from the Materials Project"]}}, "ground_state": {"method": "r²SCAN+rVV10", "program": "our DFT code", "energy_above_hull_meV_per_atom": 37, "magnetic_order": "none"}, "notes_on_the_results": {"notes": ["Aligned by the mean electrostatic potential, HSE06's valence-band top lies 0.18 eV below r²SCAN+rVV10's, and its conduction-band bottom 0.08 eV above r²SCAN+rVV10's, whose gap is 0.77 eV with the supercell's settings. These values leave out spin–orbit coupling, which narrows the ground state's gap by 0.50 eV. Unless it is said below, a deep level stays put while those edges move, so its depth changes by that edge's shift.", "The level (+1/0) is shallow: no deeper state of its electron was found by a search that began in PBEsol, and a hydrogen-like model with a calculated band mass of 0.19 free-electron masses binds it by under 0.01 eV.", "At a charge of +1, it has 3 Bi at 2.70 to 3.16 Å and 1 Se at 3.46 Å, where Se had 3 Bi at 2.69 to 2.98 Å and 1 Se at 3.28 Å.", "These energies put the crystal 37 meV per atom above its competing phases of other formulas, so it is taken as level with them, which narrows the chemical potentials' range or fixes them.", "At a charge of −1 the extra electrons spread widely from each of the search's usual starting structures that settled in PBEsol, whose conduction band lies too low. So four distorted starting structures were relaxed again at a k-point where that band lies 0.34 eV higher. The lowest structure that kept those electrons localised wasn't the best at that charge back at the usual k-point. A DX centre isn't ruled out.", "Cl₂ is taken as no richer than at 1000 K and 1 bar, and all else is at 0 K. With the Fermi level less than 0.17 eV above the valence-band top its energy is below zero, so it would form until it had pushed the Fermi level back.", "The remaining notes are on the crystal's structure and ground state.", "The crystal's relaxation moved far from the starting structure.", "The crystal's relaxation began in space group P-1 with 6 atoms in the primitive cell, and ended within 0.03 Å of the higher symmetry of space group C2/m.", "Another structure of this formula, one from the Materials Project in space group C2/m too but with its atoms arranged differently, lies 22 meV per atom below the crystal."], "on_the_method": {"known_error": "Twenty donors' levels were 0.15 eV from measured ones on average, but the seven deeper than 0.1 eV were 0.4 off and the worst 1.4; formation energies were 0.5 eV off for Schottky and Frenkel pairs, nearly all in halides, and a like calculation of neutral oxygen vacancies was 0.8 eV off."}}, "run_times": {"this_property": ["Our DFT code, r²SCAN single point, 2 runs (6 atoms): 9 s (64 k-points) and 16 s (216 k-points) on 4 vCPUs (AMD EPYC).", "Our DFT code, r²SCAN single point with band energies (6 atoms, 160 k-points, bands at 371 k-points): 13 s on 16 vCPUs (AMD EPYC).", "Our DFT code, r²SCAN single point with band energies, 4 runs (6 atoms, 160 k-points): from 15 s (bands at 45 k-points) to 19 s (bands at 15 k-points) on 4 vCPUs (AMD EPYC), summing to 71 s.", "Our DFT code, HSE06 single point with band energies (6 atoms, 105 k-points, bands at 8 k-points): 3.0 min on 16 vCPUs (AMD EPYC).", "Our DFT code, r²SCAN single point with band energies (6 atoms, 120 k-points, bands at 4 k-points): 11 s on 4 vCPUs (AMD EPYC).", "Our DFT code, r²SCAN DFPT Γ-point phonons, permittivity and Born charges with their ground state (6 atoms, 160 k-points, 972-point k-mesh for the density and further k-points of its own for the field's response): 88 s on 16 vCPUs (AMD EPYC).", "pydefect, finite-size charge corrections, 11 runs: 2 to 3 s each on 4 vCPUs (AMD EPYC), summing to 30 s.", "Its runs, timed or not, include those on the perfect crystal, and any on an element, but not those behind its hull of competing phases."]}}